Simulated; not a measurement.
{"formula": "(O2)RhF5", "space_group": "Immm", "property": "lattice thermal conductivity", "of": {"temperature_K": 300}, "method": {"name": "harmonic phonons by finite displacements in r²SCAN+rVV10", "program": "Our DFT code for the forces and phonopy 4.13 for the interpolation, with our own scripts for the force constants and sums", "known_error": "In our tests of r²SCAN, 11 of 136 crystals with a measured structure had an imaginary mode, and in 7 crystals whose lowest mode was at 20i to 73i cm⁻¹, VASP's lay within 9 cm⁻¹ of it."}, "notes": ["The electrons are smeared by 0.15 eV, which weakens any anomaly that comes from the Fermi surface.", "The k-points can move a metal's low modes far: in our tests a denser mesh raised one by half in one metal, and made a large imaginary one real in another.", "The spectrum is that of this magnetic state, and weak moments that the real metal lacks could hide an instability.", "Wavevectors q are in the reciprocal axes of the conventional cell.", "The remaining notes are on the crystal's structure and ground state.", "r²SCAN+rVV10 can give a metal moments that are too large, or that the real one lacks, and can choose the wrong order."], "caution": "Some of these results are doubtful; see the notes after them.", "structure": {"cell": {"a": 3.932, "b": 7.295, "c": 8.184}, "sites": [["Rh", "2a", 0, 0, 0], ["O", "4f", 0.3501, 0.5, 0], ["F", "2b", 0, 0.5, 0.5], ["F", "8l", 0, 0.1796, 0.1591]], "relaxed_in": "r²SCAN+rVV10", "starting_structure": "a calculated one from the Alexandria database"}, "values": {"conductivity_W_per_m_K": null}, "ground_state": {"method": "r²SCAN+rVV10", "program": "our DFT code", "energy_above_hull_meV_per_atom": 72, "magnetic_order": "ferromagnetic", "kind_of_order_is_decided_in_this_method": false}, "notes_on_the_results": {"notes": ["No conductivity was calculated, since the Boltzmann equation needs every phonon to be real.", "The imaginary modes weren't calculated again with more k-points, although too few can make one where the bands are steep.", "There are imaginary modes at 4 of the 5 wavevectors that were calculated. The lowest calculated mode is 135i cm⁻¹ at q = (1/2, 1/2, 0). It has 96% of its kinetic energy on F. F moves furthest. So in r²SCAN the crystal would distort at 0 K, but that functional can invent such a mode in a magnetic metal. In our test it gave a stable ferromagnet (hcp Co) a mode of about 250i cm⁻¹ in two codes, where PBEsol has a real one at 266 cm⁻¹.", "The remaining notes are on the crystal's structure and ground state.", "The magnetic order is undecided, since the lowest states are too close to rank with confidence.", "The crystal's O₂ or O₃ groups have unpaired electrons, which r²SCAN+rVV10 spreads into a band. The superoxides of K, Rb and Cs are really insulators (Kováčik et al., 2012, arXiv:1206.1423), and this crystal may well be one too.", "The ground state leaves out spin–orbit coupling, which is strong on Rh, and can change or remove the moments, and with them the order and any gap."]}, "run_times": {"this_property": ["Our DFT code, r²SCAN+rVV10 single point, 39 runs (spin-polarised): from 67 s to 6.0 min (both of those: 16 atoms, 420 k-points) on 16 vCPUs, summing to 2.0 h.", "phonopy, phonon spectrum and thermal properties from given force constants (8 atoms): 2 s on 4 vCPUs (AMD EPYC).", "phonopy, phonon density of states from given force constants (8 atoms): 2 s on 4 vCPUs (AMD EPYC).", "Together these used 32 vCPU-hours."]}}